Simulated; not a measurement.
{"formula": "TiCl2", "space_group": "P-3m1", "property": "band gap and magnetic moments under pressure", "method": {"name": "r²SCAN+U+rVV10 (U = 1.4 eV on Ti), from cells of slightly less and more volume with the shape and atoms relaxed, at 0 K", "program": "dft", "known_error": "In our tests of r²SCAN on nine mostly stiff crystals without moments, the gap's dE/d ln V was on average 1.0 eV from the measured one and its dE/dP 7 meV per GPa, though a soft crystal's error per GPa can be many times that, and those tests say nothing of a magnet's slopes."}, "notes": ["Its molecules, chains or layers are only weakly bound to one another, so the modulus, and any slope per GPa, is rough.", "The remaining notes are on the crystal's structure and ground state.", "In our tests on five chlorides and bromides, the gap in r²SCAN with a U was up to 1.5 eV too narrow.", "r²SCAN+U+rVV10 can choose the wrong magnetic order, or give one to a crystal that really has none."], "caution": "Some of these results are doubtful; see the notes after them.", "structure": {"cell": {"a": 3.705, "c": 5.792}, "sites": [["Ti", "1a", 0, 0, 0], ["Cl", "2d", "1/3", "2/3", 0.2416]], "relaxed_in": "r²SCAN+U+rVV10 (U = 1.4 eV on Ti)", "starting_structure": "a calculated one from the Materials Project"}, "values": {"gap_slope_with_pressure_meV_per_GPa": -73.6, "gap_slope_with_log_volume_eV": 1.46, "least_direct_gap_slope_with_log_volume_eV": 0.99, "log_moment_slope_with_log_volume": 0.09, "hydrostatic_bulk_modulus_GPa": 19.8}, "ground_state": {"method": "r²SCAN+U+rVV10", "program": "dft", "energy_above_hull_meV_per_atom": 0, "band_gap_eV": 2.08, "magnetic_order": "antiferromagnetic", "kind_of_order_is_decided_in_this_method": false}, "notes_on_the_results": {"notes": ["With 2% less and more volume (steps of 0.02 in ln V), and the shape and atoms relaxed, in the same magnetic order, the pressure changes by +0.43 and −0.36 GPa, which is a bulk modulus of 19.8 GPa. Each 1% of volume changes a by 0.19% and c by 0.63%.", "The r²SCAN+U+rVV10 gap changes by −30 meV when squeezed and by +29 meV when stretched, so dE/d ln V is 1.46 eV and dE/dP is −73.6 meV per GPa.", "The least direct gap changes by −20 meV when squeezed and by +19 meV when stretched, so its dE/d ln V is 0.99 eV and its dE/dP is −50.1 meV per GPa.", "The integral of the spin density's size, which is 0.66 μB per atom, changes by −0.20% when squeezed and by +0.18% when stretched, so d ln m/d ln V is 0.09.", "A slope of under 1 eV in the volume is within the method's error, so even its sign is unsure.", "The remaining notes are on the crystal's structure and ground state.", "The crystal's relaxation moved far from the starting structure.", "The lowest calculated mixture of competing phases rests on the fitted energy of Ti, with which that metal's compounds are usually off by 0.1 eV for each of its atoms, and seldom by over 0.3. Alloys and other metal-rich compounds of Ti are left out in r²SCAN+U+rVV10, and one of them might lower the mixture.", "The magnetic order is undecided, since the states that were compared may fill their orbitals differently.", "In its magnetic order, a distortion strains the crystal by up to 0.6%, which is averaged out in the structure that is given."]}, "run_times": {"this_property": ["r²SCAN+U+rVV10 relaxation in a fixed cell, 9 runs (6 atoms, 280 k-points, spin-polarised): from 10 s (1 step) to 49 s (3 steps) on 16 vCPUs, summing to 2.7 min.", "r²SCAN+U+rVV10 single point with band energies, 3 runs (6 atoms, 280 k-points, bands at 70 k-points, spin-polarised): 8 to 10 s each on 16 vCPUs (AMD EPYC), summing to 27 s.", "Together these used 51 vCPU-minutes."]}}